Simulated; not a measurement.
{"formula": "Ba3(SeO3)2I2", "space_group": "C2/c", "property": "electric field gradients and quadrupole couplings", "method": {"name": "r²SCAN", "program": "dft", "known_error": "In our tests on 74 crystals, 83 quadrupole couplings of various elements lay typically 10% from the measured ones, and within 25% four times in five, though small ones can be far off."}, "notes": ["The gradients are for atoms at rest. Vzz is the tensor's principal value of largest size. A coupling is the size of eQVzz/h, for the isotope's tabulated quadrupole moment Q (Stone, IAEA, INDC(NDS)-0833, 2021). A site's number counts its element's sites in the structure's order.", "Spin–orbit coupling is left out, which can move the gradients at and beside I. In our tests it moved some heavy elements' by next to nothing, and Bi's in Bi₂Se₃ by over half.", "The remaining notes are on the crystal's structure and ground state.", "The gap in r²SCAN is typically 20 to 30% too narrow, by our tests.", "With spin–orbit coupling a gap in r²SCAN is usually too narrow, so it needn't be nearer the real one than the gap without."], "caution": "The crystal's structure or ground state is in some doubt; see the notes after the results.", "structure": {"cell": {"a": 13.906, "b": 5.935, "c": 15.421, "beta": 93.04}, "sites": [["Ba", "4e", 0, 0.0369, 0.25], ["Ba", "8f", 0.2081, 0.4973, 0.8486], ["Se", "8f", 0.0999, 0.4964, 0.6336], ["I", "8f", 0.1408, 0.0034, 0.9526], ["O", "8f", 0.0165, 0.4692, 0.346], ["O", "8f", 0.1366, 0.2687, 0.6967], ["O", "8f", 0.152, 0.2876, 0.1958]], "relaxed_in": "r²SCAN", "starting_structure": "a guess, made by putting other elements into another crystal's structure, and relaxing or resizing it with learned potentials"}, "values": {"sites": {"Ba1": {"Vzz_1e21_V_per_m2": 15.0, "asymmetry": 0.08, "isotope": "137Ba", "quadrupole_coupling_size_MHz": 85.7, "highest_NQR_line_MHz": 42.9}, "Ba2": {"Vzz_1e21_V_per_m2": -8.44, "asymmetry": 0.19, "isotope": "137Ba", "quadrupole_coupling_size_MHz": 48.2, "highest_NQR_line_MHz": 24.2}, "Se": {"Vzz_1e21_V_per_m2": -35.4, "asymmetry": 0.16}, "I": {"Vzz_1e21_V_per_m2": 8.46, "asymmetry": 0.6, "Vzz_axis": "at 66° to its shortest bond (to Ba)", "isotope": "127I", "quadrupole_coupling_size_MHz": 141, "highest_NQR_line_MHz": 39.8}, "O1": {"Vzz_1e21_V_per_m2": 13.9, "asymmetry": 0.29, "isotope": "17O", "quadrupole_coupling_size_MHz": 8.59, "highest_NQR_line_MHz": 2.53}, "O2": {"Vzz_1e21_V_per_m2": 13.3, "asymmetry": 0.11, "isotope": "17O", "quadrupole_coupling_size_MHz": 8.23, "highest_NQR_line_MHz": 2.46}, "O3": {"Vzz_1e21_V_per_m2": 13.3, "asymmetry": 0.07, "isotope": "17O", "quadrupole_coupling_size_MHz": 8.26, "highest_NQR_line_MHz": 2.48}}}, "ground_state": {"method": "r²SCAN", "program": "dft", "energy_above_hull_meV_per_atom": 0, "magnetic_order": "none"}, "notes_on_the_results": {"notes": ["By Löwdin's projections, I's p orbital along the axis of Vzz holds 1.76 electrons, and the two across it 1.82 each on average. These counts move charge from anions to cations, so they compare only between sites with like neighbours, and to about 0.03 electron. In our tests an imbalance of under 0.2 electron followed the gradient poorly.", "The remaining notes are on the crystal's structure and ground state.", "The ground state's band edges weren't searched for again with spin–orbit coupling, so its gap with that may be too wide."]}, "run_times": {"this_property": ["r²SCAN single point with electric field gradients (26 atoms, 80 k-points): 28 s on 16 vCPUs (Intel Xeon).", "r²SCAN single point (26 atoms, 80 k-points): 39 s on 16 vCPUs (Intel Xeon).", "Together these used 18 vCPU-minutes."]}}